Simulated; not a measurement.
{"formula": "LaPtSi2", "space_group": "Cmcm", "property": "electron–phonon coupling and superconductivity", "method": {"name": "Harmonic phonons and their coupling to the electrons by linear response in r²SCAN, without spin–orbit coupling, and then the isotropic Eliashberg equations, with an assumed μ* of 0.13, the conventional value (arXiv:cond-mat/9604124), which we take at the phonons' root mean square energy", "program": "dft", "known_error": "In our tests on 39 superconductors it gave 0.3 to 5.5 times the measured transition temperature, and typically 1.3 times, on 20 its λ was typically 1.5 times the value inferred from experiment, and a few metals that hardly superconduct, or don't, got transitions of up to 12 K."}, "notes": ["The mesh of phonons stands for a supercell 13 Å wide. The electrons' smearing of 0.4 eV, with which the phonons were calculated, can hide a weak charge-density wave. For the sums over the Fermi surface, the phonons and their coupling were interpolated onto a much denser mesh.", "Spin–orbit coupling is left out, which may matter with Pt.", "A transition temperature of zero means that none was found down to 0.1 K.", "Our own script gets the gap at 0 K, which is Δ and not 2Δ, from the isotropic transition by Mitrović's fit, the coherence length from that gap, and the penetration depth from λ and the plasma energy, as means over directions for a crystal without defects."], "caution": "Some of these results are doubtful; see the notes after them.", "values": {"electron_phonon_coupling_lambda": 0.36, "lambda_by_the_element_that_moves": {"La": 0.08, "Pt": 0.08, "Si": 0.2}, "three_lowest_branches_share_of_lambda_percent": 16, "most_strongly_coupled_share_of_the_zone_that_gives_half_of_lambda_percent": 41, "superconducting_temperature_K": 0.14, "superconducting_temperature_at_other_mu_star_K": {"0.10": 0.43, "0.16": 0}, "superconducting_temperature_anisotropic_K": 0.16, "superconducting_temperature_by_mcmillans_formula_K": 0.17, "superconducting_temperature_by_allen_and_dynes_formula_K": 0.17, "superconducting_gap_meV": 0.022, "london_penetration_depth_nm": 50, "coherence_length_nm": 5000, "sommerfeld_coefficient_with_phonon_enhancement_mJ_per_K2_per_mol_of_formula_units": 4.0, "states_of_both_spins_at_fermi_level_per_eV_per_atom": 0.31, "plasma_energy_eV": 4.6, "root_mean_square_fermi_speed_1e6_m_per_s": 0.71, "coupling_weighted_logarithmic_mean_phonon_energy_meV": 19, "coupling_weighted_root_mean_square_phonon_energy_meV": 25, "lambda_times_mean_square_phonon_energy_meV2": 220, "phonon_energy_below_which_half_of_lambda_lies_meV": 21, "highest_phonon_energy_meV": 45}, "structure": {"cell": {"a": 4.366, "b": 16.894, "c": 4.272}, "sites": [["La", "4c", 0, 0.1057, 0.25], ["Pt", "4c", 0, 0.3192, 0.25], ["Si", "4c", 0, 0.4636, 0.25], ["Si", "4c", 0, 0.751, 0.25]], "relaxed_in": "r²SCAN", "starting_structure": "a calculated one from the Materials Project"}, "ground_state": {"method": "r²SCAN", "program": "dft", "energy_above_hull_meV_per_atom": 0, "magnetic_order": "none"}, "notes_on_the_results": {"notes": ["The density of states is averaged over much less than 0.1 eV, and a mean over that range differs from it.", "The anisotropic transition temperature is from equations that let the gap vary over the Fermi surface, and follow the density of states away from the Fermi level. At a quarter of that temperature, the middle 90% of the states at the Fermi level have gaps of 0.018 to 0.030 meV, a spread of 52% of their mean. With a transition under 1 K, that spread is unsure, and isn't among the values.", "With an eighth of the points on the mesh for the Fermi surface, λ comes out within 1%, and the transition within 0.1 K. The full mesh's density of states is within 3% of the converged one. The phonons' own mesh wasn't refined. The phonons were calculated directly at none of the wavevectors that would double the primitive cell, so an instability there could be missed."]}, "run_times": {"this_property": ["r²SCAN single point, 2 runs (8 atoms): 4 s (64 k-points) and 11 s (512 k-points) on 4 vCPUs (Intel Xeon 6975P-C).", "r²SCAN relaxation (8 atoms, 280 k-points, 3 steps): 14 s on 4 vCPUs (Intel Xeon 6975P-C).", "r²SCAN DFPT electron–phonon coupling with its ground state, Boltzmann resistivity and Eliashberg equations (8 atoms, 405 k-points, 15-point q-mesh, 7,680-point fine k- and q-mesh): 19 min on 60 vCPUs (Intel Xeon).", "Together these used 19 vCPU-hours."]}}